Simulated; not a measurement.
{"formula": "SrNb4O11", "space_group": "P6_322", "property": "Pockels effect", "method": {"name": "r²SCAN perturbation theory for χ⁽²⁾, the Raman tensors, the Born charges and the vibrations at Γ, in a clamped cell at 0 K and at low optical frequency", "program": "The DFT code, with our own scripts for combining those by Veithen, Gonze and Ghosez's formula", "known_error": "In our tests on ten bulk crystals with gaps over 1.5 eV in r²SCAN, a main entry was typically 16% from the measured one and 0.6 to 1.3 times it, but three or four times off against films of AlN and GaN, and other entries were rougher."}, "notes": ["r is in Voigt's notation, with x along a and z along c. Symmetry gives the entries that aren't listed, and all change sign in the inverted crystal.", "Each largest value is over all polarisations of the light and directions of the field. The field's sense, which isn't given, is the one that makes r positive, and its parts' signs follow that.", "A field E changes the refractive index n by −n³rE/2.", "The remaining notes are on the crystal's structure and ground state.", "In a wide-gap oxide of Ti, V, Nb, Ta, Mo or W, the gap in r²SCAN is typically 0 to 15% below the measured edge of absorption, by our tests."], "caution": "The crystal's structure or ground state is in some doubt; see the notes after the results.", "values": {"largest_r_pm_per_V": 2.67, "largest_n3r_pm_per_V": 35.5, "largest_n3r_over_the_permittivity_along_the_field_pm_per_V": 0.44, "of_the_largest_r": {"light_polarised": "at θ = 45° from z, at any φ", "field": "at θ = 90° from z and at the light's φ plus 90°", "electrons_part_pm_per_V": 0.0, "ions_part_pm_per_V": 2.67, "clamped_permittivity_along_the_field": 81.5, "vibrations_that_give_most": [{"frequency_cm-1": 96, "part_pm_per_V": 3.46, "kinetic_energy": "58% on Nb, 27% on Sr and 14% on O"}]}, "r_pm_per_V": {"r41": -2.67}, "electrons_parts_pm_per_V": {"r41": 0.0}, "ions_parts_pm_per_V": {"r41": -2.67}, "refractive_indices_for_light_polarised": {"across c": 2.332, "along c": 2.404}}, "structure": {"cell": {"a": 6.28, "c": 12.35}, "sites": [["Sr", "2c", "1/3", "2/3", 0.25], ["Nb", "2d", "1/3", "2/3", 0.75], ["Nb", "6g", 0.6446, 0, 0], ["O", "4f", "1/3", "2/3", 0.0346], ["O", "6g", 0.2425, 0, 0], ["O", "12i", 0.0626, 0.4367, 0.6538]], "relaxed_in": "r²SCAN", "starting_structure": "a guess, made by putting other elements into another crystal's structure, and relaxing or resizing it with learned potentials"}, "ground_state": {"method": "r²SCAN", "program": "dft", "energy_above_hull_meV_per_atom": 0, "magnetic_order": "none"}, "notes_on_the_results": {"notes": ["The electrons' response keeps r²SCAN's own gap, which is about 3.3 eV on its k-mesh, though a mesh can miss the band edges. The cell is clamped, as above its acoustic resonances, so the part that a piezoelectric strain adds is left out.", "The product n³r is largest for about the same light and field as r.", "The ratio of n³r to the clamped permittivity along the field is largest for about the same light and field as r.", "The remaining notes are on the crystal's structure and ground state.", "In a separate calculation of its elastic constants at 0 K, a strain lowered the structure's energy, so it came out mechanically unstable. These values are for it undistorted."]}, "run_times": {"this_property": ["r²SCAN DFPT Raman tensors and χ⁽²⁾ with their ground state (32 atoms, 18 k-points, 75-point k-mesh for the density and further k-points of its own for the field's response): 4.0 min on 16 vCPUs (AMD EPYC).", "r²SCAN DFPT Γ-point phonons, permittivity and Born charges with their ground state (32 atoms, 32 k-points, further k-points of its own for the field's response): 83 s on 16 vCPUs (AMD EPYC).", "r²SCAN DFPT Γ-point phonons with their ground state (32 atoms, 108 k-points): 3.6 min on 16 vCPUs (AMD EPYC).", "Together these used 2.4 vCPU-hours."]}}